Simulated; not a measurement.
{"formula": "Sr6Ta2O11", "space_group": "P1", "property": "dielectric response", "method": {"name": "r²SCAN perturbation theory, at 0 K", "program": "dft", "known_error": "In our tests against measurements, in r²SCAN, electronic permittivities under 5, in transition metals' compounds, were typically 10% off (4 crystals), and static ones under 20 were 4% off (85, mostly measured at room temperature)."}, "notes": ["The indices and the reflectance, at normal incidence, hold well below the gap and above the vibrations, and the polarisability is by Clausius and Mossotti's relation. A single permittivity is a mean over directions, and the single index and the reflectance follow from the mean electronic permittivity. The principal indices are listed lowest first, and the birefringence is their spread.", "Tensors have x along a and y in the plane of a and b, and a Born tensor is that of the atom at its site's listed position, with a row for each direction of the field. An element's sites are numbered in the structure's order.", "The listed frequencies are harmonic, at Γ and transverse, with each degenerate set given once. Stability away from Γ wasn't calculated.", "The static permittivity is for a cell that keeps its shape, so it leaves out any part from a piezoelectric strain.", "The values leave out spin–orbit coupling.", "The remaining notes are on the crystal's structure and ground state.", "In a wide-gap oxide of Ti, V, Nb, Ta, Mo or W, the gap in r²SCAN is typically 0 to 15% below the measured edge of absorption, by our tests."], "structure": {"cell": {"a": 5.954, "b": 5.966, "c": 19.298, "alpha": 81.73, "beta": 82.44, "gamma": 60.07}, "sites": [["Sr", "1a", 0, 0, 0], ["Sr", "1a", 0.0256, 0.0806, 0.8167], ["Sr", "1a", 0.1771, 0.2619, 0.4031], ["Sr", "1a", 0.227, 0.3584, 0.2198], ["Sr", "1a", 0.3083, 0.3153, 0.031], ["Sr", "1a", 0.3883, 0.4431, 0.6894], ["Sr", "1a", 0.4731, 0.588, 0.5004], ["Sr", "1a", 0.5251, 0.634, 0.318], ["Sr", "1a", 0.6629, 0.7177, 0.9021], ["Sr", "1a", 0.6915, 0.7953, 0.7196], ["Sr", "1a", 0.8275, 0.8898, 0.53], ["Sr", "1a", 0.8763, 0.0434, 0.1891], ["Ta", "1a", 0.0281, 0.2448, 0.6099], ["Ta", "1a", 0.3413, 0.3997, 0.8602], ["Ta", "1a", 0.6735, 0.6795, 0.1099], ["Ta", "1a", 0.8482, 0.9567, 0.3596], ["O", "1a", 0.004, 0.6796, 0.1099], ["O", "1a", 0.0535, 0.5185, 0.796], ["O", "1a", 0.0815, 0.0699, 0.2971], ["O", "1a", 0.0965, 0.6712, 0.9241], ["O", "1a", 0.1481, 0.7036, 0.4169], ["O", "1a", 0.1602, 0.061, 0.5296], ["O", "1a", 0.1858, 0.4721, 0.5815], ["O", "1a", 0.2167, 0.1076, 0.6906], ["O", "1a", 0.2324, 0.1551, 0.9129], ["O", "1a", 0.4445, 0.6447, 0.8031], ["O", "1a", 0.4839, 0.8052, 0.0295], ["O", "1a", 0.5164, 0.0378, 0.1381], ["O", "1a", 0.5402, 0.5542, 0.1903], ["O", "1a", 0.5434, 0.2004, 0.3057], ["O", "1a", 0.5893, 0.1205, 0.7991], ["O", "1a", 0.6265, 0.2902, 0.925], ["O", "1a", 0.6256, 0.8415, 0.4226], ["O", "1a", 0.6985, 0.5753, 0.6103], ["O", "1a", 0.7523, 0.239, 0.4221], ["O", "1a", 0.8009, 0.0872, 0.6374], ["O", "1a", 0.8986, 0.3212, 0.0817], ["O", "1a", 0.9287, 0.6892, 0.2947]], "relaxed_in": "r²SCAN", "starting_structure": "a guess, made by putting other elements into another crystal's structure, and relaxing or resizing it with learned potentials"}, "values": {"static_permittivity": 15.0, "electronic_permittivity": 3.62, "ionic_permittivity": 11.4, "refractive_index": 1.9, "principal_refractive_indices": [1.891, 1.908, 1.912], "birefringence": 0.021, "reflectance_below_the_gap": 0.097, "electronic_polarisability_Å3_per_formula_unit": 32.7, "static_permittivity_tensor": [[14.7, 0.5, 0.2], [0.5, 16.7, -0.4], [0.2, -0.4, 13.5]], "electronic_permittivity_tensor": [[3.6, 0.03, -0.01], [0.03, 3.62, 0], [-0.01, 0, 3.65]], "born_charges_e": [{"site": "Sr1", "mean": 2.73, "tensor": [[2.62, 0.05, -0.15], [0.22, 2.68, 0.12], [0.14, 0.04, 2.9]]}, {"site": "Sr2", "mean": 2.46, "tensor": [[2.65, 0.05, 0.02], [0, 2.53, 0.02], [-0.1, 0.02, 2.2]]}, {"site": "Sr3", "mean": 2.45, "tensor": [[2.67, 0, -0.12], [0.04, 2.5, 0.03], [-0.11, -0.11, 2.2]]}, {"site": "Sr4", "mean": 2.73, "tensor": [[2.62, -0.07, 0.13], [-0.24, 2.69, 0.11], [-0.14, 0.04, 2.89]]}, {"site": "Sr5", "mean": 2.44, "tensor": [[2.13, -0.22, -0.24], [-0.18, 2.31, -0.1], [-0.19, -0.11, 2.87]]}, {"site": "Sr6", "mean": 2.43, "tensor": [[2.43, -0.02, -0.06], [-0.05, 1.97, 0.22], [-0.03, 0.16, 2.9]]}, {"site": "Sr7", "mean": 2.75, "tensor": [[2.76, 0.1, -0.08], [-0.09, 2.57, -0.19], [-0.12, 0.1, 2.91]]}, {"site": "Sr8", "mean": 2.44, "tensor": [[2.55, -0.02, -0.09], [0.07, 2.58, 0.03], [0.04, 0.09, 2.19]]}, {"site": "Sr9", "mean": 2.45, "tensor": [[2.59, 0.03, 0.06], [-0.06, 2.56, 0.05], [-0.06, 0.09, 2.19]]}, {"site": "Sr10", "mean": 2.74, "tensor": [[2.6, -0.04, -0.2], [0.16, 2.72, 0.03], [0.07, -0.14, 2.91]]}, {"site": "Sr11", "mean": 2.43, "tensor": [[2.08, 0.18, 0.2], [0.22, 2.33, -0.14], [0.17, -0.09, 2.89]]}, {"site": "Sr12", "mean": 2.44, "tensor": [[2.13, 0.21, 0.21], [0.18, 2.32, -0.1], [0.17, -0.11, 2.87]]}, {"site": "Ta1", "mean": 4.64, "tensor": [[5.41, 0.91, -0.12], [0.92, 4.35, -0.04], [-0.33, -0.16, 4.15]]}, {"site": "Ta2", "mean": 5.98, "tensor": [[6.07, 0.11, -0.12], [-0.01, 6.03, 0.02], [-0.07, 0.06, 5.82]]}, {"site": "Ta3", "mean": 4.67, "tensor": [[3.87, 0.01, -0.01], [0.01, 5.91, 0.21], [0, 0.42, 4.24]]}, {"site": "Ta4", "mean": 5.97, "tensor": [[6.07, -0.08, 0.08], [0.05, 6.02, -0.01], [0.09, -0.02, 5.82]]}, {"site": "O1", "mean": -2.13, "tensor": [[-2.83, 0, 0], [0, -1.89, -0.19], [0, -0.19, -1.67]]}, {"site": "O2", "mean": -2.43, "tensor": [[-2.9, 0.46, -0.79], [0.45, -1.9, 0.28], [-0.74, 0.26, -2.49]]}, {"site": "O3", "mean": -2.42, "tensor": [[-2.97, -0.42, 0.72], [-0.39, -1.88, 0.3], [0.66, 0.28, -2.4]]}, {"site": "O4", "mean": -2.49, "tensor": [[-1.9, 0.3, 0.19], [0.29, -3.05, -0.94], [0.15, -0.82, -2.5]]}, {"site": "O5", "mean": -2.46, "tensor": [[-2.55, 0.7, -0.67], [0.7, -2.44, 0.55], [-0.57, 0.48, -2.4]]}, {"site": "O6", "mean": -2.1, "tensor": [[-1.46, -0.19, 0.09], [-0.21, -2.08, -1.01], [0.12, -1.1, -2.78]]}, {"site": "O7", "mean": -2.39, "tensor": [[-2.95, -0.86, 0.36], [-0.75, -2.17, 0.51], [0.42, 0.53, -2.04]]}, {"site": "O8", "mean": -2.1, "tensor": [[-2.08, 0.16, -0.81], [0.18, -1.43, 0.55], [-0.88, 0.66, -2.78]]}, {"site": "O9", "mean": -2.48, "tensor": [[-2.67, -0.73, 0.61], [-0.81, -2.41, 0.57], [0.6, 0.56, -2.36]]}, {"site": "O10", "mean": -2.49, "tensor": [[-2.64, -0.73, 0.72], [-0.77, -2.47, 0.59], [0.6, 0.53, -2.36]]}, {"site": "O11", "mean": -2.09, "tensor": [[-1.73, 0.34, -0.85], [0.44, -1.76, 0.45], [-1.0, 0.42, -2.78]]}, {"site": "O12", "mean": -2.4, "tensor": [[-1.7, 0.01, -0.22], [-0.12, -3.46, -0.57], [-0.25, -0.63, -2.04]]}, {"site": "O13", "mean": -2.1, "tensor": [[-1.74, -0.34, 0.86], [-0.44, -1.75, 0.46], [1.01, 0.43, -2.79]]}, {"site": "O14", "mean": -2.48, "tensor": [[-2.65, 0.7, -0.62], [0.79, -2.41, 0.59], [-0.62, 0.58, -2.39]]}, {"site": "O15", "mean": -2.46, "tensor": [[-1.9, 0.36, 0.18], [0.31, -3.0, -0.89], [0.12, -0.81, -2.5]]}, {"site": "O16", "mean": -2.42, "tensor": [[-2.94, 0.39, -0.74], [0.35, -1.86, 0.33], [-0.7, 0.28, -2.46]]}, {"site": "O17", "mean": -2.48, "tensor": [[-3.02, -0.49, 0.89], [-0.44, -1.91, 0.39], [0.81, 0.34, -2.51]]}, {"site": "O18", "mean": -2.13, "tensor": [[-2.12, 0.43, 0.11], [0.43, -2.63, 0.05], [0.15, 0.06, -1.64]]}, {"site": "O19", "mean": -2.44, "tensor": [[-1.84, -0.31, -0.21], [-0.26, -3.04, -0.81], [-0.17, -0.76, -2.43]]}, {"site": "O20", "mean": -2.39, "tensor": [[-3.07, -0.68, 0.6], [-0.79, -2.05, 0.03], [0.67, 0.09, -2.04]]}, {"site": "O21", "mean": -2.4, "tensor": [[-1.7, -0.01, 0.22], [0.12, -3.46, -0.57], [0.25, -0.64, -2.04]]}, {"site": "O22", "mean": -2.48, "tensor": [[-1.88, -0.3, -0.17], [-0.32, -3.04, -0.95], [-0.16, -0.83, -2.52]]}], "infrared_active_frequencies_cm-1": [43, 45, 51, 53, 77, 82, 84, 89, 91, 95, 100, 102, 105, 106, 111, 113, 120, 124, 126, 131, 133, 135, 137, 140, 140, 142, 146, 149, 151, 152, 156, 156, 158, 159, 162, 165, 168, 169, 171, 172, 178, 180, 182, 187, 190, 192, 195, 198, 201, 205, 208, 212, 216, 219, 224, 228, 236, 244, 253, 259, 264, 266, 269, 272, 280, 290, 293, 297, 298, 305, 310, 315, 328, 330, 335, 337, 378, 384, 393, 395, 396, 397, 399, 401, 415, 429, 437, 470, 476, 487, 492, 501, 512, 518, 522, 533, 534, 537, 546, 551, 557, 590, 620, 623, 660, 715, 743, 747, 749, 796, 797], "permittivity_that_each_adds": [0.02, 0.01, 0.03, 0.0, 0.18, 0.3, 0.02, 0.03, 0.05, 0.04, 0.06, 0.02, 0.08, 0.07, 0.08, 0.07, 0.04, 0.04, 0.11, 0.17, 0.33, 0.1, 0.01, 0.07, 0.26, 0.34, 0.17, 0.08, 0.05, 0.09, 0.34, 0.09, 0.19, 0.06, 0.0, 0.2, 0.06, 0.18, 0.17, 0.19, 0.01, 0.36, 0.13, 0.33, 0.05, 0.11, 0.15, 0.12, 0.04, 0.1, 0.17, 0.02, 0.01, 0.0, 0.01, 0.01, 0.01, 0.03, 0.02, 0.11, 0.03, 0.01, 0.06, 0.11, 0.1, 0.14, 0.71, 0.24, 0.36, 0.3, 0.63, 0.94, 0.02, 0.09, 0.05, 0.09, 0.01, 0.04, 0.01, 0.0, 0.02, 0.0, 0.01, 0.02, 0.01, 0.0, 0.0, 0.05, 0.01, 0.08, 0.09, 0.1, 0.11, 0.03, 0.12, 0.03, 0.03, 0.03, 0.12, 0.01, 0.01, 0.17, 0.05, 0.02, 0.0, 0.04, 0.0, 0.0, 0.0, 0.0, 0.0], "other_optical_frequencies_cm-1": [], "highest_polar_longitudinal_frequency_cm-1": 801}, "measured": ["Measured on Sr6Ta2O11 (phase not stated): static permittivity 14.3."], "ground_state": {"method": "r²SCAN", "program": "dft", "energy_above_hull_meV_per_atom": 0, "magnetic_order": "none"}, "notes_on_the_results": {"notes": ["Of the 11.4 that the ions add to the mean permittivity, 0.94 comes from the vibration at 315 cm⁻¹ (kinetic energy 79% O and 19% Ta). The lowest vibration that adds 0.1 or more is at 77 cm⁻¹ (48% Sr, 36% Ta and 16% O), and adds 0.18. The polar vibrations' mean frequency, weighted by what each adds and taken over inverse squares, is 173 cm⁻¹. That leaves out those under 77 cm⁻¹, which together add only 0.07.", "The lowest optical vibration's kinetic energy is 54% Sr, 31% Ta and 15% O, and the highest one's 99% O."]}, "run_times": {"this_property": ["r²SCAN DFPT Γ-point phonons, permittivity and Born charges with their ground state (38 atoms, 16 k-points, further k-points of its own for the field's response): 9.2 min on 16 vCPUs (Intel Xeon)."]}}